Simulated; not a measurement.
{"material": "amorphous Si₆₃B₂₂Zn₁₅ oxide", "family": "silicate glasses and oxynitrides", "design": {"base": "Si", "second": "Zn", "second_percent": 15, "third": "B", "third_percent": 22, "fourth": null, "fourth_percent": 0, "nitrogen": 0}, "nominal_atomic_percent": {"B": 8.03, "O": 63.5, "Si": 22.99, "Zn": 5.47}, "method": "One cell of this glass, which learned potentials quenched from the melt and DFT then relaxed. One cell's values scatter about the glass's. Springs kept the hot anions from pairing. So fast a quench leaves more disorder than a real glass has, and the composition may really crystallise or unmix. VASP then calculated the cells in r²SCAN+rVV10 at one k-point, without spin. A cell counts as relaxed if no force is over 0.15 eV/Å. A learned potential proposes how the ions follow a strain or a field, and directions in which it slides are pinned. That can leave one cell's modulus a fifth too high. The moduli are Voigt's averages, an upper bound. Neighbours are counted within 1.32 times the cation's usual distance to its three nearest anions, and their means are over the cations. The mean bond length averages each kind of bond's median. The formation energy is from the elements' crystals and molecules, whose runs had their own cutoff and k-meshes, with no correction. The electrons' responses are plain r²SCAN's. The spectrum is of independent electrons on a finer mesh, with the empty bands raised by HSE06's shift. Tauc's line is fitted where α is 30,000 to 200,000 per cm, and no gap is given where it ends well below the cells' lowest transitions. The index is at 633 nm, from ε∞ in a finite field, with that spectrum's dispersion.", "check_against_measurements": {"summary": "Against measurements on dense films and bulk glasses of oxides and oxynitrides, this method's mean error, and its root-mean-square error in a change, were: density 1% low and 5% (45 cases); Young's modulus 18% low and 21% (29 cases); index 1% high and 3% (34 cases); dielectric constant κ 3% low and 37% (76 cases); Tauc gap 13% low and 23% (31 cases, and 1 with no value). Over amorphous materials of all sorts, they were 1% high and 2% for 50 bond lengths, and 1% high and 13% for 53 coordination numbers. No formation energy or thermal conductivity was compared.", "properties": {"density": {"bar": "met", "least_change_taken_as_resolved": "12%"}, "Young's modulus": {"bar": "missed, with an error in a change of 21% (23% among films), against a bar of 11% and 64% for predicting no change", "least_change_taken_as_resolved": "26%"}, "refractive index": {"bar": "missed, with an error in a change of 4.1% among films, against a bar of 3.5% and 19% for predicting no change", "least_change_taken_as_resolved": "7%"}, "dielectric constant κ": {"bar": "missed, with an error in a change of 37% (45% among films), against a bar of 15% and 90% for predicting no change", "least_change_taken_as_resolved": "57%"}, "Tauc gap": {"bar": "missed, with an error in a change of 23%, against a bar of 9% and 39% for predicting no change", "least_change_taken_as_resolved": "26%"}, "mean bond length": {"bar": "missed, with an error in a change of 2.7% among films, against a bar of 2% and 22% for predicting no change", "least_change_taken_as_resolved": "4%"}, "mean coordination number": {"bar": "missed, with an error in a change of 13% (15% among films), against a bar of 10% and 69% for predicting no change", "least_change_taken_as_resolved": "17%"}}}, "atoms_in_the_cell": {"B": 8, "O": 63, "Si": 23, "Zn": 5}, "density_g_per_cm3": 2.521, "youngs_modulus_gpa": 51.355, "mean_coordination": 3.778, "mean_bond_length_angstrom": 1.628, "formation_energy_ev_per_atom": -2.695, "static_dielectric_constant": 4.92, "refractive_index": 1.521, "tauc_gap_ev": 5.496, "bulk_modulus_gpa": 33.109, "shear_modulus_gpa": 20.683, "electronic_dielectric_constant": 2.284, "hse06_gap_between_levels_at_gamma_ev": 4.326, "failures": [], "structure_from_the_learned_potential": {"cubic_cell_side_angstrom": 11.185, "positions_angstrom": {"B": [[8.229, 9.736, 0.244], [0.276, 9.479, 6.892], [2.146, 7.039, 0.335], [2.651, 2.067, 4.293], [6.314, 2.455, 4.465], [11.085, 2.509, 0.33], [3.371, 4.16, 3.14], [4.318, 4.129, 0.795]], "O": [[1.323, 6.472, 1.406], [5.277, 4.991, 0.643], [5.887, 7.768, 1.921], [0.632, 10.794, 6.868], [2.877, 1.366, 5.463], [4.018, 9.245, 2.977], [6.473, 7.012, 9.4], [9.025, 8.527, 5.85], [1.414, 8.018, 10.641], [2.697, 3.452, 8.461], [9.223, 2.13, 8.909], [3.968, 9.219, 6.225], [0.712, 5.183, 3.639], [3.111, 3.353, 4.219], [9.821, 6.402, 4.608], [0.703, 8.638, 5.881], [5.054, 7.03, 7.176], [5.722, 0.839, 1.498], [8.186, 0.882, 2.487], [6.941, 1.005, 8.002], [5.264, 2.831, 8.94], [2.518, 6.065, 10.453], [1.019, 6.475, 8.219], [3.839, 3.569, 2.007], [3.193, 5.523, 3.213], [1.761, 7.634, 3.824], [8.029, 8.617, 8.12], [9.301, 0.665, 6.773], [3.677, 3.515, 10.916], [5.984, 1.152, 4.145], [0.784, 2.892, 1.231], [0.25, 2.087, 7.459], [4.29, 0.803, 7.683], [5.883, 3.056, 5.633], [10.403, 8.677, 3.633], [0.296, 2.376, 10.173], [7.136, 3.084, 3.576], [4.53, 5.279, 9.049], [11.083, 1.13, 4.9], [6.637, 4.982, 7.566], [9.665, 6.555, 7.587], [6.632, 10.083, 3.076], [1.279, 10.256, 3.874], [9.002, 10.852, 0.305], [9.638, 3.919, 4.149], [5.46, 9.239, 8.486], [8.236, 8.878, 1.321], [7.824, 7.859, 3.664], [8.172, 3.032, 6.738], [10.621, 9.017, 7.846], [3.257, 0.607, 0.467], [5.453, 0.487, 10.107], [7.396, 9.448, 10.39], [4.887, 9.718, 0.529], [0.062, 4.941, 6.182], [7.497, 5.062, 5.131], [3.001, 8.083, 8.471], [1.905, 1.509, 3.289], [8.035, 5.322, 2.476], [10.76, 0.363, 2.349], [3.368, 7.564, 0.973], [10.653, 4.352, 8.64], [9.791, 2.114, 0.675]], "Si": [[9.338, 8.12, 7.383], [6.64, 0.486, 2.76], [8.115, 4.397, 3.752], [1.961, 7.149, 9.375], [4.754, 0.148, 0.349], [3.993, 3.794, 9.323], [5.48, 1.246, 8.701], [10.679, 5.051, 4.667], [4.389, 8.587, 1.568], [10.884, 0.888, 6.488], [5.704, 6.048, 8.319], [4.326, 8.412, 7.638], [8.348, 1.687, 7.631], [0.613, 0.537, 3.56], [10.982, 5.587, 7.667], [1.724, 6.197, 2.903], [9.229, 7.851, 4.418], [6.816, 8.598, 9.157], [0.69, 8.815, 4.262], [7.016, 4.076, 6.312], [10.723, 2.757, 8.82], [7.144, 8.685, 2.481], [9.434, 0.76, 1.459]], "Zn": [[4.045, 11.116, 6.039], [2.414, 2.174, 0.808], [3.52, 8.505, 4.529], [6.474, 5.823, 1.692], [2.844, 2.209, 7.176]]}}, "structure_relaxed_by_dft": {"cubic_cell_side_angstrom": 11.085, "positions_angstrom": {"B": [[8.125, 9.754, 0.272], [0.261, 9.295, 6.842], [2.091, 6.986, 0.243], [2.739, 2.027, 4.217], [6.19, 2.416, 4.605], [10.963, 2.589, 0.486], [3.436, 4.119, 3.022], [4.298, 4.104, 0.628]], "O": [[1.285, 6.404, 1.322], [5.254, 4.966, 0.41], [5.761, 7.703, 1.911], [0.632, 10.606, 6.819], [2.98, 1.295, 5.35], [3.887, 9.29, 2.829], [6.208, 7.02, 9.443], [8.888, 8.374, 5.807], [1.367, 7.975, 10.44], [2.572, 3.317, 8.285], [9.203, 2.053, 8.909], [4.051, 9.321, 6.084], [0.73, 5.074, 3.562], [3.253, 3.292, 4.101], [9.756, 6.276, 4.547], [0.667, 8.464, 5.816], [5.08, 7.101, 7.063], [5.601, 0.801, 1.643], [8.076, 0.837, 2.614], [6.907, 0.991, 7.952], [5.192, 2.853, 8.745], [2.494, 6.024, 10.259], [1.056, 6.398, 8.015], [3.897, 3.549, 1.871], [3.2, 5.469, 3.09], [1.751, 7.549, 3.73], [7.911, 8.357, 8.099], [9.232, 0.655, 6.713], [3.587, 3.492, 10.696], [5.861, 1.063, 4.339], [0.781, 3.038, 1.339], [0.337, 1.953, 7.504], [4.307, 0.698, 7.605], [5.827, 3.018, 5.777], [10.265, 8.578, 3.582], [0.304, 2.316, 10.243], [6.946, 2.983, 3.635], [4.328, 5.248, 8.708], [11.074, 1.163, 4.911], [6.648, 5.056, 7.59], [9.582, 6.371, 7.485], [6.505, 9.94, 3.246], [1.271, 10.139, 3.872], [8.898, 10.871, 0.353], [9.506, 3.796, 4.064], [5.421, 9.284, 8.408], [8.069, 8.916, 1.361], [7.722, 7.676, 3.609], [8.158, 3.055, 6.785], [10.494, 8.848, 7.798], [3.187, 0.635, 0.478], [5.445, 0.646, 10.11], [7.36, 9.459, 10.275], [4.869, 9.655, 0.442], [0.059, 4.738, 6.092], [7.413, 4.991, 5.11], [2.966, 8.094, 8.274], [1.944, 1.497, 3.225], [7.853, 5.171, 2.424], [10.663, 0.387, 2.382], [3.314, 7.509, 0.876], [10.66, 4.258, 8.61], [9.659, 2.229, 0.853]], "Si": [[9.222, 7.934, 7.331], [6.532, 0.436, 2.886], [7.972, 4.291, 3.723], [1.956, 7.12, 9.177], [4.692, 0.193, 0.389], [3.866, 3.76, 9.093], [5.441, 1.256, 8.631], [10.587, 4.905, 4.577], [4.306, 8.547, 1.481], [10.827, 0.829, 6.473], [5.59, 6.082, 8.242], [4.317, 8.486, 7.487], [8.32, 1.669, 7.62], [0.66, 0.542, 3.559], [10.927, 5.444, 7.558], [1.714, 6.116, 2.817], [9.123, 7.709, 4.372], [6.704, 8.559, 9.124], [0.661, 8.689, 4.202], [6.984, 4.085, 6.374], [10.712, 2.671, 8.84], [7.012, 8.593, 2.517], [9.318, 0.821, 1.553]], "Zn": [[4.559, 0.155, 5.775], [2.356, 2.218, 0.813], [3.46, 8.636, 4.445], [6.379, 5.783, 1.555], [2.748, 1.923, 7.141]]}}, "run_times": ["melt and quench on the learned potential PET-MAD-S 1.6 (with VASP's single points, to correct its pressure), 6 runs (99 to 101 atoms): 5,395 to 6,473 s each on 4 vCPUs (AMD EPYC).", "r²SCAN+rVV10 relaxation in VASP, 6 runs (99 to 101 atoms): 440 to 1,488 s each on 16 vCPUs (AMD EPYC, Intel Xeon).", "r²SCAN response to a field in VASP, 4 runs (99 to 101 atoms): 891 to 1,179 s each on 16 vCPUs (AMD EPYC, Intel Xeon).", "r²SCAN response to a field in VASP (again, by damped steps, as the Born charges had missed their sum rule), 4 runs (99 to 101 atoms): 978 to 3,124 s each on 16 vCPUs (AMD EPYC, Intel Xeon).", "r²SCAN+rVV10 force constants in VASP, 4 runs (99 to 101 atoms): 870 to 1,830 s each on 16 vCPUs (AMD EPYC, Intel Xeon).", "r²SCAN+rVV10 elastic constants in VASP, 5 runs (99 to 101 atoms): 1,382 to 2,738 s each on 16 vCPUs (AMD EPYC, Intel Xeon).", "HSE06 levels in VASP, 4 runs (99 to 101 atoms): 119 to 136 s each on 16 vCPUs (AMD EPYC, Intel Xeon).", "r²SCAN optical spectrum in VASP, 4 runs (99 to 101 atoms): 390 to 1,327 s each on 16 vCPUs (AMD EPYC, Intel Xeon).", "r²SCAN+rVV10 elastic constants in VASP, with no result: 1,475 s on 16 vCPUs (AMD EPYC)."]}